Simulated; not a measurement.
{"formula": "CePd2Ge2", "space_group": "I4/mmm", "property": "plasma frequency and Fermi velocity", "method": {"name": "r²SCAN", "program": "The DFT code and BoltzTraP2 26.3.1", "known_error": "In our tests on 28 metals, its plasma frequencies missed the measured ones by 13% in the median and were mostly too high, most of all in the magnets Fe and FeSn, at 1.7 and 2.6 times the measured."}, "notes": ["BoltzTraP2 interpolated the bands from 3448 irreducible k-points. The sums over the Fermi surface are at 300 K, without spin–orbit coupling. The plasma frequency is Drude's, unscreened. All electrons are taken to have one mean free path λ, which isn't calculated. Correlations that make electrons heavier are left out.", "These are the figures of the magnetic order that is given, and can change much with that order.", "Where Ce's 4f states lie at the Fermi level, their correlation can make the real velocity and plasma frequency far lower.", "The remaining notes are on the crystal's structure and ground state.", "r²SCAN leaves the 4f electron of trivalent Ce at the Fermi level, which can make an insulator a metal. A partly filled 4f shell has several states in r²SCAN, and a calculation can end in one that is up to 0.1 eV per atom above the lowest.", "r²SCAN can give a metal moments that are too large, or that the real one lacks, and can choose the wrong order."], "caution": "The crystal's structure or ground state is in some doubt; see the notes after the results.", "values": {"plasma_frequency_eV": 4.04, "rms_fermi_velocity_1e5_m_per_s": 4.63, "resistivity_times_mean_free_path_1e-16_ohm_m2": 14.9, "lowest_plasma_frequency_eV": 3.59, "highest_plasma_frequency_eV": 4.81, "resistivity_times_mean_free_path_along_best_axis_1e-16_ohm_m2": 10.6, "resistivity_times_mean_free_path_along_worst_axis_1e-16_ohm_m2": 18.9}, "structure": {"cell": {"a": 4.348, "c": 10.078}, "sites": [["Ce", "2a", 0, 0, 0], ["Pd", "4d", 0, 0.5, 0.25], ["Ge", "4e", 0, 0, 0.3775]], "relaxed_in": "r²SCAN", "starting_structure": "a calculated one from the Materials Project"}, "ground_state": {"method": "r²SCAN", "program": "dft", "energy_above_hull_meV_per_atom": 0, "magnetic_order": "antiferromagnetic"}, "notes_on_the_results": {"notes": ["The plasma frequency is 3.59 eV in the ab plane and 4.81 along c, with a root mean square of 4.04. On their own k-mesh, these sums have 0.55 states per eV and atom at the Fermi level.", "The resistivity times λ is 18.9 × 10⁻¹⁶ Ω m² in the ab plane and 10.6 along c, with a harmonic mean of 14.9.", "The remaining notes are on the crystal's structure and ground state.", "Learned potentials relaxed some other structures of this formula and put them higher, and DFT didn't calculate them, so one may still be lower."]}, "run_times": {"this_property": ["r²SCAN single point with band energies, 15 runs (10 atoms, 480 k-points, spin-polarised): from 63 s (bands at 80 k-points) to 2.5 min (bands at 320 k-points) on 16 vCPUs (AMD EPYC), summing to 24 min.", "BoltzTraP2, band interpolation and Boltzmann transport, 4 runs (10 atoms, 16 bands): from 5 s (80 irreducible k-points) to 13 s (1,184 irreducible k-points) on 4 vCPUs (AMD EPYC), summing to 29 s.", "BoltzTraP2, band interpolation and Boltzmann transport (10 atoms, 16 bands, 3,448 irreducible k-points): 49 s on 32 vCPUs (AMD EPYC).", "Together these used 6.8 vCPU-hours."]}}